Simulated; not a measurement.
{"formula": "MoTe2", "space_group": "P-6m2", "property": "point defect", "of": {"defect": "Ta on Mo's site", "site": ["Mo", "2h", "1/3", "2/3", 0.3222]}, "method": {"name": "HSE06 supercell at one k-point, with the atoms held where r²SCAN+rVV10 left them after a search in PBEsol, and corrected for its size", "program": "VASP 6.6.1, with our DFT code for the band gap and the permittivities, and pydefect 0.10.1 for the correction", "known_error": "Only two deep acceptors' levels were checked, which were 0.06 and 0.13 eV deeper than measured."}, "notes": ["Where Ta has a partly filled d or f shell, its levels are less sure, since its structures and spins are r²SCAN's, and a hybrid too can misplace such a shell.", "Only the nearest neighbours are listed, so longer bonds may be left out.", "The remaining notes are on the crystal's structure and ground state.", "Without spin–orbit coupling, a narrow gap in r²SCAN+rVV10 of a compound of Sb, Te, Hg or Tl can be too wide as well as too narrow."], "caution": "Some of these results are doubtful; see the notes after them.", "values": {"host_band_gap_eV": 1.28, "stable_charges": [0, -1], "further_charges_may_be_stable": true, "transition_levels": [{"charges": "0/-1", "above_valence_band_eV": 0.26, "below_conduction_band_eV": 1.01}]}, "structure": {"cell": {"a": 3.54, "c": 22.015}, "sites": [["Mo", "1a", 0, 0, 0], ["Mo", "2h", "1/3", "2/3", 0.3222], ["Te", "2g", 0, 0, 0.2406], ["Te", "2g", 0, 0, 0.4037], ["Te", "2h", "1/3", "2/3", 0.0815]], "relaxed_in": "r²SCAN+rVV10", "starting_structure": "a calculated one from the Alexandria database"}, "ground_state": {"method": "r²SCAN+rVV10", "program": "our DFT code", "energy_above_hull_meV_per_atom": 11, "magnetic_order": "none"}, "notes_on_the_results": {"notes": ["Charges from +1 to −1 were calculated, in a supercell of 81 atoms whose images lie 10.6 Å apart. There, at one mean-value k-point, away from Γ, VASP relaxed nine defect structures with PBEsol, and then, with r²SCAN+rVV10, the best at each charge that the defect held. A relaxation stops, often at its first step in the second functional, once it is predicted to gain under 4 meV more in the first or 8 meV in the second, and that gain is counted. One that runs out of steps may have up to 50 meV left. The size correction (after Kumagai and Oba) uses a static permittivity of 7.2 to 19.6 by axis. Of two sites it is on the one that is lowest at a charge of +1, by 0.07 eV in PBEsol. Its other charges were started only there, and on another site its levels may differ.", "VASP then ran HSE06 on three of the defect's structures and on the perfect cell, with the atoms held. Those are the states that were stable in r²SCAN or might become so, and the hybrid hasn't tested any other charge. The valence-band top is the perfect cell's highest level, moved by r²SCAN's step from its k-point to the true top, and the gap of 1.3 eV is HSE06's by our DFT code. These values leave out spin–orbit coupling, which narrows the ground state's gap by 0.02 eV.", "A carrier is widely spread in the hybrid. In so small a cell its exchange with itself and the size correction then make its level too deep, so that isn't settled.", "A charge of +1 isn't counted, since its last carriers are probably the band's own, which only so small a cell holds near the defect.", "As the Fermi level rises through the gap, the defect's charge seems to go from +1 to 0, then −1. (+1/0) isn't settled, and came out 0.17 eV above the valence-band top and 1.10 eV below the conduction-band bottom. (0/−1) lies 0.26 eV above the valence-band top and 1.01 eV below the conduction-band bottom.", "Counting from the valence-band top, the study from r²SCAN+rVV10's energies, in the same gap, has (0/−1) at 0.33 eV.", "At a charge of +1, it has 6 Te at 2.73 to 2.77 Å, where Mo had 6 Te at 2.72 Å. At a charge of 0, with one unpaired electron and 75% of the atoms' spin on six Mo and one Ta, it has 6 Te at 2.74 to 2.77 Å, where Mo had 6 Te at 2.72 Å. At a charge of −1, it has 6 Te at 2.76 Å, where Mo had 6 Te at 2.72 Å.", "At a charge of +1 a carrier has a wide orbital, which in so small a cell gains up to 0.06 eV too much by exchange with itself, so it may be bound that much less.", "The remaining notes are on the crystal's structure and ground state.", "The crystal lies 11 meV per atom above another structure of this formula, a measured one (COD 9009147) in space group P6_3/mmc."]}, "run_times": {"this_property": ["Our DFT code, r²SCAN single point, 2 runs (9 atoms): 6 s (49 k-points) and 12 s (242 k-points) on 4 vCPUs (AMD EPYC).", "Our DFT code, r²SCAN single point with band energies, 3 runs (9 atoms): from 11 s (128 k-points, bands at 4 k-points) to 22 s (162 k-points, bands at 75 k-points) on 4 vCPUs (AMD EPYC), summing to 47 s.", "Our DFT code, HSE06 single point with band energies (9 atoms, 128 k-points, bands at 3 k-points): 1.9 min on 16 vCPUs (AMD EPYC).", "Our DFT code, HSE06 single point (9 atoms, 128 k-points): 57 s on 16 vCPUs (AMD EPYC).", "Our DFT code, r²SCAN DFPT Γ-point phonons, permittivity and Born charges with their ground state (9 atoms, 162 k-points, further k-points of its own for the field's response): 67 s on 16 vCPUs (AMD EPYC).", "pydefect, finite-size charge corrections, 14 runs: 2 to 6 s each on 4 vCPUs, summing to 52 s.", "Its runs, timed or not, include those on the perfect crystal, and the semilocal search for the defect's structures."]}}